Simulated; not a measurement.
{"formula": "Ga7AlSb8", "space_group": "F-43m", "property": "surface energy and band edges", "of": {"face": "(1 0 0)", "termination": "half a plane of Ga, with 4 Sb at 1.53 Å beneath it as cut"}, "method": {"name": "r²SCAN+rVV10 on a slab, with HSE06 for the band edges that are marked so", "program": "dft", "known_error": "In our tests on ten faces, ionisation energies were on average 0.4 eV off in HSE06 and 0.8 in r²SCAN, and up to 1.1 and 1.7 too low (MgO), and seven faces' affinities 0.3 and 0.4 eV off on average, and up to 0.9 and 1.2; the surface energy is untested."}, "notes": ["The band edges are the crystal's own, and leave out the face's states in the gap.", "The cut leaves half of one plane on each side, and a face that ends in a whole plane can have very different values.", "The cut breaks 10.7 Ga–Sb (2.64 to 2.65 Å) bonds per nm², for the two new faces together.", "The slab is bare and stoichiometric. A learned potential (PET-OMat) chose its cut and starting positions, from which r²SCAN+rVV10 relaxed it, with its middle held. A reconstruction may have been missed.", "The remaining notes are on the crystal's structure and ground state.", "Without spin–orbit coupling, a narrow gap in r²SCAN+rVV10 of a compound of Sb, Te, Hg or Tl can be too wide as well as too narrow.", "With spin–orbit coupling a gap in r²SCAN+rVV10 is usually too narrow, so it needn't be nearer the real one than the gap without."], "caution": "Some of these results are doubtful; see the notes after them.", "structure": {"cell": {"a": 12.222}, "sites": [["Ga", "4a", 0, 0, 0], ["Ga", "24g", 0.0002, 0.25, 0.25], ["Al", "4b", 0.5, 0.5, 0.5], ["Sb", "16e", 0.3746, 0.3746, 0.3746], ["Sb", "16e", 0.875, 0.875, 0.875]], "relaxed_in": "r²SCAN+rVV10", "starting_structure": "an ordered model of a disordered alloy, made by putting other elements into a structure from the Materials Project or the Crystallography Open Database and relaxing it with the learned potential PET-OMat", "slab": {"atoms": 48, "thickness_A": 18.3, "surface_cell": {"a": 8.64, "b": 8.64, "gamma": 90.0}}}, "values": {"surface_energy_J_per_m2": 0.87, "ionisation_energy_eV": 4.5, "electron_affinity_eV": 3.92, "ionisation_energy_hse06_eV": 4.61, "electron_affinity_hse06_eV": 3.68, "gap_at_face_eV": 0.38, "empty_surface_states_below_conduction_bottom_eV": 0.2, "tensile_surface_stress_averaged_over_directions_N_per_m": 0.2, "outer_atoms_move_out_from_slab_middle_A": {"Ga": -1.31}}, "ground_state": {"method": "r²SCAN+rVV10", "program": "dft", "energy_above_hull_meV_per_atom": 1, "magnetic_order": "none"}, "notes_on_the_results": {"notes": ["Relaxing moves Ga atoms by up to 1.3 Å, so the values are of a face that has rearranged, and may no longer end as it was cut.", "The values leave out spin–orbit coupling, which takes the crystal's gap from 0.58 to 0.37 eV, and can move both band edges."]}, "run_times": {"this_property": ["The learned potential PET-OMat, first guess at the structure, which DFT may not use (16 atoms): 10 s on 4 vCPUs (AMD EPYC).", "The learned potential PET-OMat, screening and relaxations of candidate slabs, 4 runs (at most 128 atoms): from 62 s (1 face) to 3.8 min (7 faces) on 16 vCPUs (AMD EPYC), summing to 7.8 min.", "r²SCAN+rVV10 single point, 14 runs: from 15 s (32 atoms, 16 k-points, cell with vacuum) to 6.0 min (80 atoms, 28 k-points, cell with vacuum) on 16 vCPUs (AMD EPYC), summing to 27 min.", "r²SCAN+rVV10 single point, 5 runs: from 22 s (32 atoms, 4 k-points, cell with vacuum) to 2.7 min (16 atoms, 80 k-points) on 4 vCPUs, summing to 6.0 min.", "r²SCAN+rVV10 relaxation in a fixed cell, 4 runs (cell with vacuum): from 26 s (32 atoms, 9 k-points, 5 steps) to 1.7 min (80 atoms, 6 k-points, 5 steps) on 16 vCPUs, summing to 3.5 min.", "r²SCAN+rVV10 single point with band energies, 2 runs (cell with vacuum): 49 s (48 atoms, 16 k-points, bands at 11 k-points) and 3.7 min (80 atoms, 12 k-points, bands at 14 k-points) on 16 vCPUs (AMD EPYC).", "r²SCAN+rVV10 single point with band energies (16 atoms, 4×4×4 k-mesh, bands at 1 k-point): 14 s on 4 vCPUs (AMD EPYC).", "HSE06 single point with band energies (16 atoms, 4×4×4 k-mesh, bands at 1 k-point): 1.8 min on 16 vCPUs (AMD EPYC).", "HSE06 single point, 2 runs (4 k-points, cell with vacuum): 10 min (32 atoms) and 2.1 h (48 atoms) on 16 vCPUs.", "Together these used 49 vCPU-hours.", "These runs were for 5 cuts of its faces together."]}}